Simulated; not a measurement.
{"formula": "LaUO4", "space_group": "R-3m", "property": "effective masses", "method": {"name": "r²SCAN+U without spin–orbit coupling or phonons, as the bare bands' conductivity masses, averaged over each edge's carriers at 300 K", "program": "The DFT code and BoltzTraP2 26.3.1"}, "notes": ["A carrier's mass is the harmonic mean over directions.", "The distance to the next band is the least at one k-point, among the states within 0.1 eV of the edge.", "The masses are averaged over magnetic domains.", "The moments are held in their order, which a real crystal may have lost at 300 K. Another order, even of nearly the same energy, can halve or double a heavy mass.", "Values are capped at 50 mₑ. A heavier mass is only rough, and the interpolation's noise can make it far too light.", "These masses can depend strongly on the U, and with the same U two codes differed by a quarter in one of our tests. Real carriers in such a crystal may hop as small polarons, which are left out.", "In reality an actinide's 5f bands are much changed by spin–orbit coupling and by correlation, which are left out, so the figures for any edge that is made of them are only a rough guide.", "The remaining notes are on the crystal's structure and ground state.", "The ground state's moments on uranium are the spins alone, without the orbital moments that spin–orbit coupling brings. The real moments on uranium, and their order, may be quite different, or they may vanish.", "An order of f orbitals can distort a crystal far more here than it really does.", "In our tests on UO₂, CeO₂ and CeF₃, the gap in r²SCAN+U was about 1 to 3 eV too narrow (against the measured gaps in Chen and Kaltsoyannis, J. Phys. Chem. C 126, 11426, 2022; Lukens et al., Chemical Science, 2023; and Itoh et al., Journal of Luminescence, 2009).", "With spin–orbit coupling a gap in r²SCAN+U is usually too narrow, so it needn't be nearer the real one than the gap without.", "r²SCAN+U can choose the wrong magnetic order, or give one to a crystal that really has none."], "caution": "Some of these results are doubtful; see the notes after them.", "structure": {"cell": {"a": 3.953, "c": 18.675}, "sites": [["La", "3a", 0, 0, 0], ["U", "3b", 0, 0, 0.5], ["O", "6c", 0, 0, 0.1351], ["O", "6c", 0, 0, 0.3859]], "relaxed_in": "r²SCAN+U (U = 1 eV on uranium)", "starting_structure": "a calculated one from the Materials Project"}, "values": {"electron_mass_mₑ": 15, "electron_masses_by_direction_mₑ": {"in the ab plane": 10, "along c": "over 50"}, "electron_density_of_states_mass_mₑ": 14, "effective_density_of_conduction_states_at_300_K_per_cm3": 1.3e+21, "distance_to_the_next_conduction_band_of_its_spin_eV": 0.07, "hole_mass_mₑ": 4.7, "hole_masses_by_direction_mₑ": {"in the ab plane": 3.1, "along c": "over 50"}, "hole_density_of_states_mass_mₑ": 7.7, "effective_density_of_valence_states_at_300_K_per_cm3": 5.3e+20, "distance_to_the_next_valence_band_of_its_spin_eV": 1.46}, "ground_state": {"method": "r²SCAN+U", "program": "dft", "energy_above_hull_meV_per_atom": 0, "magnetic_order": "antiferromagnetic"}, "notes_on_the_results": {"notes": ["Electrons: 10.5 mₑ in the ab plane and 120 along c, with a harmonic mean of 15.1. Their density-of-states mass, with all bands and valleys, is 13.9 mₑ. At the edge's own wavevector, the next band of its spin lies 0.19 eV higher. Among the states within 0.1 eV of the edge, that vertical distance falls to about 0.07 eV.", "Holes: 3.13 mₑ in the ab plane and 450 along c, with a harmonic mean of 4.68. Their density-of-states mass, with all bands and valleys, is 7.68 mₑ. At the edge's own wavevector, the next band of its spin lies 1.93 eV lower. Among the states within 0.1 eV of the edge, that vertical distance falls to about 1.46 eV.", "The gap of these bands, 1.46 eV, is well under HSE06's, 2.83, so their edges may be other states than the real ones, or have other shapes.", "The magnetic cell is twice as large as the crystal's primitive cell. That folds the bands, so the next band can be the same one, brought from another wavevector.", "The remaining notes are on the crystal's structure and ground state.", "Learned potentials relaxed some other structures of this formula and put them higher, and DFT didn't calculate them, so one may still be lower.", "An order of the f orbitals strains the crystal by up to 2.4% and shifts atoms by up to 0.03 Å, which is averaged out in the structure that is given."], "on_the_method": {"known_error": "We have no test on magnets or on bands as narrow as its electrons' and holes', whose masses depend strongly on the functional and the U, and whose real carriers often hop as small polarons."}}, "run_times": {"this_property": ["r²SCAN+U single point with band energies, 4 runs (12 atoms, 256 k-points, spin-polarised): from 99 s (bands at 320 k-points) to 2.4 min (bands at 163 k-points) on 16 vCPUs (Intel Xeon), summing to 7.8 min.", "BoltzTraP2, band interpolation and Boltzmann transport (12 atoms, 10 bands, 423 irreducible k-points): 7 s on 4 vCPUs (AMD EPYC).", "Together these used 2.1 vCPU-hours."]}}